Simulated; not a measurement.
{"property": "capture of carriers at a defect's level", "host": "β-Si₃N₄", "formula": "Si3N4", "space_group": "P6_3/m", "defect": "an interstitial Fe", "symbol": "Fe_i", "level": "(0/-1)", "method": "Every value is calculated by DFT, and not measured, in our plane-wave PAW DFT code. Each is under its method's name: the screened hybrid HSE06; DD-r²SCAN, which is r²SCAN with a share of 1/ε∞ = 0.248 of unscreened exact exchange; the middle-range hybrid HISS; or plain r²SCAN, whose gap is too narrow. The cell has 168 sites, on r²SCAN's lattice, with one mean-value k-point and smooth cutoffs centred on 480 eV (HSE06 and HISS) and 510 eV (DD-r²SCAN and r²SCAN). Each charge's start came from a search of many sites, shapes and spins in r²SCAN and HSE06. HSE06 relaxed those starts. To find two states that a downhill path joins, one charge's structure is then given the other charge and relaxed. Each method relaxed both states at those spins, and followed each along the line through the minima, with closed shells kept unpolarised. Lower electronic states were searched for at both minima's structures, and not at the other points. The points take a looser SCF tolerance than the default, which moved a test's energy by under 0.2 meV. Where the carrier leaves its orbital on the defect, the difference of the two curves is extended as a straight line. Levels have Kumagai and Oba's correction (Phys. Rev. B 89, 195205), and count from that method's own band edges. The ions beyond the cell are added, as a second vibration that a point charge displaces, to the relaxation energies, Huang–Rhys factors, light, barriers and cross-sections. Cross-sections follow Alkauskas, Yan and Van de Walle (Phys. Rev. B 90, 075202), on each method's anharmonic curves. All take HSE06's electron–phonon coupling with the bands within 26 meV of the edge, uncorrected for the cell's charge, and a point charge's Sommerfeld factor at HSE06's harmonic mean mass. That analysis is by our own code. There is no spin–orbit coupling, dispersion term, vibrational entropy or narrowing of the gap by vibrations.", "lab_check": {"result": "This kind missed most of the marks that were set before it was compared with measurements. Only its levels passed. The figures are HSE06's, mostly for Si, Ge and GaN, and no gate oxide or silicon nitride was checked.", "levels": "Passed in HSE06 and DD-r²SCAN, and missed in the other two. 55 of 57 were found, and missed by 0.13 eV on average (10% of the gap), and by up to 0.67. DD-r²SCAN's missed by 0.13, HISS's by 0.18 and r²SCAN's by 0.28. Differences within a host missed by 0.14 eV, which is 90% of their mean size, though those over 0.2 eV had the right sign in 93% of pairs. The only three in oxides (Ga₂O₃ and ZnO) were all about 0.4 eV too shallow (34 to 71% of their depth). HSE06's gaps of GaN and AlN are 8% too narrow, and the other hybrids' 5 to 16% too wide. Oxides' gaps may be further off.", "relaxation_energies": "Missed. 20 were too large by 0.17 eV on average (53% of the measured mean), as an offset and not a factor, and the other hybrids' were larger still. In GaN about 0.07 eV of that comes from how the measured ones are defined. Changes within a host were good to 28%, and those over 0.1 eV had the right sign in 96% of pairs. Ten phonon energies were 37% too low, largely as they leave out the ions beyond the cell.", "light": "Missed. All 16 energies were too low, by 0.45 eV on average (17%; DD-r²SCAN's missed by 12% and HISS's by 11%) and by up to 1.3 in ZnO, though changes over 0.2 eV within a host all had the right sign. Ten widths in GaN were within 11% on average, but their order was unreliable.", "cross_sections": "Missed badly. 30 of 44 got a value. The 16 that release under three times their relaxation energy were off by a median factor of 10, and by up to 10⁵. The other 14 were off by a median factor of about 6,000, and by up to 10¹⁰ or more, nearly all too low, as were all 7 at attractive centres.", "barriers": "Missed. The cross-sections' own had a value for only 11, which missed by 0.02 eV on average, or as much as their size. Of the 16 classical barriers on the curves, 8 were under 0.1 eV, and the rest were 0.12 to 2.3 eV. So a high barrier or a small cross-section here doesn't show that the real capture is slow."}, "known_error": "A random sample, of 69 levels of 25 defects, was repeated in HSE06 in a cell about twice as large, at one k-point. In gaps over 2 eV the levels moved by 0.3% of the gap on average, the relaxation energies by 1.5% of their mean and the barriers by 5% of theirs. In narrower gaps those were 1.3%, 7% and 27%, the last mostly in a few cases. Cross-sections typically moved under twofold, but at worst by over 10⁵ (in Ge). By the later, fuller set of those repeats, about one in nine distances between the minima, and one in seven Huang–Rhys factors, moved by 10% or more. Searching 26 crossings in all coordinates changed their barriers by about 20% of their mean, and lowered 5 by over 0.1 eV. In a small cell, VASP's HSE06 repeated 172 sums of the two relaxation energies to 0.3% of their mean in the wider gaps, and to 0.5% in the narrower. In one more it ended in another electronic state, and was 55% higher. A barrier that rests on an extended curve is rough. Searching 47 defects again, with three times the random moves, found a state that was over 0.1 eV lower at 5 of their 154 stable charges (3%), all in oxides.", "definitions": "Q is the mass-weighted distance along the straight line from the higher charge's minimum (x = 0) to the lower's (x = 1). A charge's relaxation energy is its energy at the other's structure above its own minimum. Its phonon energy is from the cell's curvature along Q about that minimum, and its Huang–Rhys factor counts the phonons in its relaxation. A barrier on the curves is the least classical energy at which the two states meet, with the carrier at its band's edge. Tunnelling or a crossing off the line can make a real activation energy far lower, and a repulsive centre's field adds to it. Marcus's is (released − λ)²/4λ, for the mean relaxation energy λ, where the two are within twofold. A capture is inverted if it releases more than the final charge's relaxation energy. Light's energies are vertical ones, between the level and that band's edge. They're given where they lie in the gap and both charges keep the carrier on the defect, and don't show that it glows. A width is at half height, for a Gaussian. It takes one vibration along the line for all those in the cell, and so is narrower than they would give wherever soft and stiff ones both take part. A cross-section is for direct capture by many phonons alone, into one final structure, and is the coefficient over √(3kT/m), with the density-of-states mass. It leaves out capture through excited or hydrogen-like states, other vibrations, Auger capture and light, so a real one can be far larger. The carrier is taken to be in its band, though many oxides trap holes by themselves. A host's atom between the sites, with an empty site beside it, has sometimes just swung aside by about 1 Å, with its bonds whole. A small v is a vacancy.", "notes_with_values_in_HSE06_unless_they_name_another_method": ["Some of these results are doubtful; see the notes after them."], "band_gap_eV": {"HSE06": 5.77, "DD-r²SCAN": 6.95, "HISS": 6.62, "r²SCAN": 4.99}, "level_above_valence_band_eV": {"HSE06": 5.12, "DD-r²SCAN": 5.71, "HISS": 5.85, "r²SCAN": 4.66}, "distance_between_the_minima_u½Å": {"HSE06": 3.6, "DD-r²SCAN": 3.53, "HISS": 3.85, "r²SCAN": 4.48}, "longest_move_of_an_atom_Å": {"HSE06": 0.53, "DD-r²SCAN": 0.49, "HISS": 0.46, "r²SCAN": 0.51}, "part_of_each_relaxation_energy_from_ions_beyond_the_cell_eV": 0.21, "states": [{"charge": 0, "net_spin_μB": 2, "structure_in_HSE06": "One Fe lies between the sites, with 6 N at 2.47 to 2.48 Å and 6 Si at 2.77 Å. Only an atom's twelve nearest neighbours are counted, and others may be as near as the last.", "relaxation_energy_eV": {"HSE06": 1.83, "DD-r²SCAN": 1.67, "HISS": 1.8, "r²SCAN": 1.94}, "phonon_energy_meV": {"HSE06": 48, "DD-r²SCAN": 48, "HISS": 49, "r²SCAN": 35}, "Huang_Rhys_factor": {"HSE06": 36.0, "DD-r²SCAN": 32.0, "HISS": 34.0, "r²SCAN": 51.0}}, {"charge": -1, "net_spin_μB": 3, "structure_in_HSE06": "One Fe lies between the sites, with 6 N at 2.41 to 3.05 Å and 6 Si at 2.47 to 2.81 Å. Only an atom's twelve nearest neighbours are counted, and others may be as near as the last.", "relaxation_is_a_rough_one_from_an_extended_curve_in": "HSE06", "relaxation_energy_eV": {"HSE06": 1.5, "DD-r²SCAN": 1.27, "HISS": 1.35, "r²SCAN": 0.85}, "phonon_energy_meV": {"HSE06": 48, "DD-r²SCAN": 48, "HISS": 46, "r²SCAN": 37}, "Huang_Rhys_factor": {"HSE06": 29.0, "DD-r²SCAN": 24.0, "HISS": 26.0, "r²SCAN": 19.0}}], "electron_capture": {"reaction": "Fe_i(0) + e⁻ → Fe_i(-1)", "centre": "neutral", "energy_released_eV": {"HSE06": 0.65, "DD-r²SCAN": 1.24, "HISS": 0.77, "r²SCAN": 0.33}, "barrier_rests_on_an_extended_curve_in": "HSE06, HISS and r²SCAN", "barrier_on_the_curves_eV": {"DD-r²SCAN": 0.0}, "Marcus's_barrier_eV": {"HSE06": 0.16, "DD-r²SCAN": 0.01, "HISS": 0.1}, "absorbed_light_that_frees_the_carrier_eV": {"HSE06": 2.48, "DD-r²SCAN": 2.91, "HISS": 2.58, "r²SCAN": 2.27}, "doubts_on_the_cross_section": "The coupling along the line is very weak, as it is where symmetry forbids it, so other vibrations, or a band just past the edge, may carry the capture.", "direct_multiphonon_cross_section_at_300_K_cm²": {"HSE06": 5.6e-20, "DD-r²SCAN": 2e-16, "HISS": 7e-20}, "its_range_among_the_hybrids_in_decades": 3.6, "in_HSE06": {"coupling_eV_per_u½Å": 0.0025, "coupling_taken_at": "Fe_i(-1)", "Sommerfeld_factor_at_300_K": 1.0, "coefficient_at_300_K_cm³_per_s": 7.7e-13, "cross_section_cm²": {"150 K": 1.1e-21, "450 K": 3.3e-19}, "its_activation_energy_near_300_K_eV": 0.13}}, "hole_capture": {"reaction": "Fe_i(-1) + h⁺ → Fe_i(0)", "centre": "attractive", "energy_released_eV": {"HSE06": 5.12, "DD-r²SCAN": 5.71, "HISS": 5.85, "r²SCAN": 4.66}, "barrier_on_the_curves_eV": {"HSE06": "over 2.5", "DD-r²SCAN": "over 2.5", "HISS": "over 2.5", "r²SCAN": "over 2.5"}, "Marcus's_barrier_eV": {"HSE06": 1.79, "DD-r²SCAN": "over 2.5", "HISS": "over 2.5"}, "emitted_light_eV": {"HSE06": 3.29, "DD-r²SCAN": 4.04, "HISS": 4.05, "r²SCAN": 2.72}, "its_width_at_0_K_eV": {"HSE06": 0.61, "DD-r²SCAN": 0.63, "HISS": 0.62, "r²SCAN": 0.55}, "doubts_on_the_cross_section": "An attractive centre often captures much faster through its hydrogen-like states.", "direct_multiphonon_cross_section_at_300_K_cm²": {"HSE06": "under 1e-24", "DD-r²SCAN": "under 1e-24", "HISS": "under 1e-24"}, "in_HSE06": {"coupling_eV_per_u½Å": 0.024, "coupling_taken_at": "Fe_i(-1)", "Sommerfeld_factor_at_300_K": 21.0}}, "agreement_between_methods": {"the_level_lies": {"in the gap's upper half": "HSE06, DD-r²SCAN, HISS and r²SCAN"}, "the_lower_barrier_on_the_curves_is": {"the electron's": "HSE06, DD-r²SCAN, HISS and r²SCAN"}, "the_electron's_capture_is": {"not inverted": "HSE06, DD-r²SCAN, HISS and r²SCAN"}, "the_hole's_capture_is": {"inverted": "HSE06, DD-r²SCAN, HISS and r²SCAN"}, "range_of_λ_among_the_hybrids_as_percent_of_its_mean": 12}, "atoms_in_HSE06": {"orbital_that_takes_the_carrier": "By Löwdin's projections at x = 0.4 and one k-point, which can make like atoms differ, it has 47% on Fe1 (mostly s), 9% on Si1 (mostly p), 6% on N1 (mostly p) and 5% on N3 (mostly p), and 5% on the half of the atoms that is furthest from the defect.", "bonds_and_near_distances_that_change_most_Å_from_0_to_-1": ["N1–Fe1 2.476 → 3.050", "N3–Fe1 2.477 → 2.794", "Si1–Fe1 2.773 → 2.472", "Si1–N4 1.734 → 1.931", "N2–Fe1 2.477 → 2.598", "Si1–N3 1.746 → 1.843"], "columns": "atom | place at x = 0, in Å from the defect's middle | move to x = 1, in Å | moments at x = 0 and 1, in μB | Bader charges likewise", "nearest_atoms": ["Fe1 | 0.00 0.00 0.00 | 0.04 0.03 -0.02 | 2.21 2.91 | 0.31 0.21", "N1 | -1.36 -1.93 0.73 | -0.30 -0.42 0.10 | 0.01 -0.02 | -2.41 -2.40", "N2 | -2.36 0.21 -0.74 | -0.10 0.01 0.01 | 0.01 0.03 | -2.41 -2.41", "N3 | 0.99 -2.15 -0.74 | 0.21 -0.23 -0.09 | 0.01 0.02 | -2.41 -2.38", "Si1 | 0.22 -2.66 0.74 | -0.10 0.31 -0.08 | -0.01 -0.03 | 3.17 2.53", "Si2 | -2.19 -1.52 -0.74 | 0.11 0.01 0.10 | -0.01 -0.01 | 3.17 3.01", "N4 | 0.00 -4.38 0.72 | 0.01 0.10 -0.02 | 0.00 0.00 | -2.39 -2.34"]}, "curves_in_HSE06": {"columns": "x | Q in u½Å | the cell's energy in eV above its own minimum, of Fe_i(0) | of Fe_i(-1). Brackets mark a point that the curve leaves out, as one charge's electrons are changing their state there or before it, and a dash one that wasn't obtained.", "points": ["-0.79 | -2.84 | 2.614 | –", "-0.59 | -2.12 | 1.412 | –", "-0.40 | -1.43 | 0.614 | –", "-0.21 | -0.75 | 0.165 | (1.195)", "0.00 | 0.00 | 0.000 | (0.988)", "0.20 | 0.72 | 0.133 | (0.815)", "0.40 | 1.44 | 0.477 | 0.657", "0.60 | 2.16 | 0.764 | 0.412", "0.80 | 2.88 | 1.074 | 0.128", "1.00 | 3.60 | 1.626 | 0.000", "1.22 | 4.39 | 2.578 | 0.193", "1.38 | 4.98 | 3.520 | 0.613", "1.57 | 5.64 | 4.838 | 1.402", "1.76 | 6.35 | 6.482 | 2.590"]}, "host_crystal": {"primitive_cell_Å": ["0.0000 0.0000 -2.9061", "3.8027 -6.5865 0.0000", "-7.6055 0.0000 0.0000"], "supercell_matrix": [[0, 2, 1], [0, 1, -1], [-4, -1, 0]], "nearest_image_Å": 13.2, "means_over_directions_in_r²SCAN": {"optical_permittivity": 4.02, "static_permittivity": 7.75, "mean_longitudinal_optical_phonon_meV": 130}, "masses_of_one_band_and_valley_in_HSE06": {"electron": {"density_of_states": 0.71, "harmonic_mean": 0.47}, "hole": {"density_of_states": 1.0, "harmonic_mean": 0.96}}}, "notes_on_the_results": {"notes_with_values_in_HSE06_unless_they_name_another_method": ["This Fe_i(-1) lies 0.15 eV above the lowest that was found at that charge, and so is metastable. The level between the two charges' lowest states is at 4.97 eV from the valence band's edge.", "In HSE06, HISS and r²SCAN the curves leave out one or more points at or between the minima, from where the energy or slope breaks from their trend, so barriers beyond that are less sure.", "In r²SCAN an atom ended over 0.25 Å from its start, so the values are for another structure than HSE06's.", "In r²SCAN the relaxation energy of Fe_i(-1) is from a calculated point that the curves leave out, where the carrier has partly spread. The extended curve passes above it, at 1.14 eV, since the spreading lowers that point and the extension can overshoot, so the electron's barrier is rough."]}, "run_times": ["HSE06 relaxation and search for lower electronic states in our DFT code, 4 runs (169 atoms): 28 to 53 s each on one H100.", "HSE06 in our DFT code: both charges' relaxations, the points of both curves, and the searches for lower electronic states (169 atoms): 218 s on one H100.", "HSE06 relaxation of the perfect supercell, and band edges in the primitive cell, in our DFT code (168 atoms): 27 s on one H200.", "HSE06 electron–phonon couplings with the band edges in our DFT code (169 atoms): 160 s on one H100.", "DD-r²SCAN in our DFT code: both charges' relaxations, the points of both curves, and the searches for lower electronic states (169 atoms): 344 s on one H100.", "DD-r²SCAN relaxation of the perfect supercell, and band edges in the primitive cell, in our DFT code (168 atoms): 17 s on one H200.", "HISS in our DFT code: both charges' relaxations, the points of both curves, and the searches for lower electronic states (169 atoms): 288 s on one H100.", "HISS relaxation of the perfect supercell, and band edges in the primitive cell, in our DFT code (168 atoms): 37 s on one H200.", "r²SCAN in our DFT code: both charges' relaxations, the points of both curves, and the searches for lower electronic states (169 atoms): 1,321 s on 32 vCPUs (Intel Xeon).", "r²SCAN relaxation of the perfect supercell, and band edges in the primitive cell, in our DFT code (168 atoms): 12 s on 32 vCPUs (AMD EPYC)."]}